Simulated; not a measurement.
{"fragment": "SiF4", "formula": "SiF4", "covered_by": "Si*, 14 in the cell, or 14.4 a nm²", "face": "CsCl-type RuSi(110)", "about": "Part of a network of reactions for the thermal atomic layer deposition of RuSi on itself. The slab was cut from the crystal at rev-vdW-DF2's lattice (a = 2.931 Å), and is 6.3 Å thick, with its lowest 50% of atoms held and Ru and Si outermost. In rev-vdW-DF2 it had the lowest surface energy of 8 endings of 5 low-index faces that aren't polar, each in its smallest cell, at chemical potentials midway between those of the film's equilibria with its two neighbouring solids. In rev-vdW-DF2's tests of this slab with Cl, CO and an adatom, a finer k-mesh than the energies' moved an energy of adsorption by up to 0.03 eV (1.5%), a wider cell (where the site was the same) by 0.02 eV (1.1%), and more held layers by 0.04 eV (2.2%), where the percentages are of those energies' mean size. The film is taken to be this form of the crystal, though it may grow in another, or be amorphous.", "method": "Plane-wave PAW DFT in our DFT code. rev-vdW-DF2 made the structures and vibrations, from starts that learned potentials proposed, and r²SCAN+rVV10, optB88-vdW and RPBE are single points on those structures. optB88-vdW is close kin to rev-vdW-DF2, so their agreement shows little. RPBE has no dispersion, so it binds large fragments too weakly, to the slab and to each other. A star marks what is adsorbed. Energies are electronic, with no zero-point energy unless they say so. PET-MAD ran with D3 dispersion. The slab is Ru32Si32, with its lowest 32 atoms held, in a cell of 0.97 nm² by 27.5 Å, with a dipole correction. Its k-mesh is 2×2 shifted for structures and 3×3 for energies, which are extrapolated from a Gaussian smearing of 0.2 eV. Each energy had a search for lower electronic states. rev-vdW-DF2's also tested for a magnet, and the other methods have spin only where it found one. In a bond or a structure the slab's atoms are marked (s) and the layer's (l), and z is from the slab's highest atom under the layer alone. Atoms count as bonded within 1.22 times the sum of their covalent radii plus 0.1 Å, and hollows of different stacking aren't told apart. Wavenumbers are with the slab held still, so by the reduced mass the stretch of a bond to one of its atoms is too low, by up to about half where that atom is much the lighter. The layer is held still too, so the stretch of a heavy atom's bond to one of its light atoms can be several times too low. The layer serves as the surface. Its atoms stay near their places in the lowest arrangement found in which all touch the slab, and none of the slab's moves by over about 1.8 Å. Each energy is taken against that layer alone. Whatever the equation names is added to the whole layer. Whether such a layer would form, or last at a process's temperature, isn't tested here.", "the_layer_alone_in_rev-vdW-DF2": {"copies_by_their_bonds": {"Si to 1 Ru and 1 Si": 10, "Si to 2 Ru and 1 Si": 4}, "contacts_of_bonding_length_between_copies": {"Si–Si": 22}}, "known_errors": ["Against 9 binding energies of H, O and small molecules on Ru, Rh and Ir, derived from measurements, the mean absolute error was 0.33 eV (29% of the mean size) in rev-vdW-DF2, 0.49 (43%) in r²SCAN+rVV10, 0.33 (29%) in optB88-vdW and 0.29 (25%) in RPBE. In rev-vdW-DF2, all of them were too strong. RPBE's error is mostly that of NH₃ and two alkanes, which it binds too weakly or not at all. In rev-vdW-DF2, 7 differences between them of over 0.2 eV (0.61 on average) were 25% off, and 100% had the right sign. So rev-vdW-DF2 missed our pass mark (0.2 eV and 25%, with differences under 50% off and 85% right in sign). Trends between faces are barely tested. No measured case had a halogen, a precursor or a large ligand, or was on Mo or a compound.", "That check is of clean faces. Among spectators only two values were checked, water's binding among O on Ru and CO's barrier to burning among O on Rh (with 0.44 of a layer, against the measured 0.5), and the mean absolute error was 0.18 eV (20% of the mean size) in rev-vdW-DF2, 0.33 (37%) in r²SCAN+rVV10, 0.18 (21%) in optB88-vdW and 0.27 (30%) in RPBE. These are too few for a pass.", "A lower arrangement may exist. A fragment that is no step's reactant has seldom had such a start.", "Of 161 random states and tops on covered faces, a search twice as long from another seed found one lower by over 0.1 eV for 29 (18%), by 1.12 eV at most, and only a higher one for 25. It found one for 1 of the 2 that had none.", "In 14 random cases with no spin in the narrower cells, VASP's r²SCAN+rVV10 gave the saddles' heights over their two ends within 0.008 eV of this program's on average (1.0% of their mean size), and 0.04 eV at worst."], "search": "The learned potential PET-MAD relaxed 112 starts, and then 96 changes to the lowest. The starts brought the free molecule down onto the layer, so a lower form may lie behind a barrier. Another learned potential relaxed the lowest again, with more starts. DFT relaxed 5 of the proposed structures.", "reaction": "SiF4(g) → SiF4*", "its_energy_eV": {"covered": {"rev-vdW-DF2": -0.22, "r²SCAN+rVV10": -0.27, "optB88-vdW": -0.3, "RPBE": 0.09, "range": "0.39 eV, 177% of their mean size (0.08 eV without RPBE)", "signs": "differ, but only by RPBE's"}, "clean": {"rev-vdW-DF2": -0.2, "r²SCAN+rVV10": -0.27, "optB88-vdW": -0.28, "RPBE": 0.1}}, "rise_from_the_clean_face_eV": {"rev-vdW-DF2": -0.02, "r²SCAN+rVV10": 0.01, "optB88-vdW": -0.02, "RPBE": -0.01, "range": "0.03 eV, of values near zero (0.03 eV without RPBE)", "signs": "too near zero to tell"}, "in_rev-vdW-DF2": {"bonded": "no bond to the slab", "bonded_on_the_clean_face": "no bond to the slab", "bonds_to_the_slab_Å": "none, and the nearest contact is 3.58 Å", "own_bonds_Å": {"F1–Si2": 1.57, "Si2–F3": 1.57, "Si2–F4": 1.57, "Si2–F5": 1.57}, "bader_charge_e": -0.05, "bader_charges_e": {"F1": -0.84, "Si2": 3.31, "F3": -0.84, "F4": -0.83, "F5": -0.85}, "work_function_eV": {"the_layer_alone": 4.31, "with_it": 4.34}, "wavenumbers_cm-1": "12 15 16 37 41 45 249 250 357 364 365 752 975 976 980", "structure_Å": "F1 0.00 0.00 5.54; Si2 -1.13 -1.01 5.95; F3 -0.75 -2.46 5.47; F4 -1.27 -1.01 7.52; F5 -2.51 -0.58 5.31"}, "run_times": ["a search for a fragment's layers with the learned potential PET-MAD (84 atoms): 1,604 s on 16 vCPUs (AMD EPYC).", "anneals by molecular dynamics, and relaxations with a learned potential, and not DFT (78 atoms): 102 s on one shared H100.", "relaxations with a learned potential, and not DFT, 2 runs (78 to 83 atoms): 2 to 23 s each on one shared H100.", "rev-vdW-DF2 relaxation of a slab in our DFT code, 9 runs (78 to 83 atoms): 53 to 319 s each on 16 vCPUs (AMD EPYC, Intel Xeon).", "rev-vdW-DF2 single point on a slab in our DFT code, with a search for lower electronic states, 4 runs (78 to 83 atoms): 35 to 440 s each on 16 vCPUs (AMD EPYC, Intel Xeon).", "a search for a fragment's poses with the learned potential PET-MAD (83 atoms): 714 s on 16 vCPUs (Intel Xeon).", "r²SCAN+rVV10 single point on a slab in our DFT code, with a search for lower electronic states, 2 runs (78 to 83 atoms): 134 to 137 s each on 16 vCPUs (Intel Xeon).", "optB88-vdW single point on a slab in our DFT code, with a search for lower electronic states, 2 runs (78 to 83 atoms): 30 to 59 s each on 16 vCPUs (AMD EPYC, Intel Xeon).", "RPBE single point on a slab in our DFT code, with a search for lower electronic states, 2 runs (78 to 83 atoms): 29 to 41 s each on 16 vCPUs (AMD EPYC).", "rev-vdW-DF2 force constants of an adsorbate by finite differences in our DFT code (83 atoms): 408 s on 16 vCPUs (AMD EPYC)."]}